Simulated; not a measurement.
{"formula": "Ba10Bi7Sb3O30", "space_group": "P-1", "property": "point defect", "of": {"defect": "O vacancy", "site": ["O", "2i", 0.3711, 0.5729, 0.1238]}, "method": {"name": "r²SCAN supercell at one k-point, searched from several starting structures in PBEsol, corrected for its size, and set against HSE06's band edges", "program": "VASP 6.6.1, with our DFT code for the band edges and the permittivity, and pydefect 0.10.1 for the correction", "known_error": "Seven anion vacancies' levels were 0.6 eV from measured ones on average; formation energies were 0.5 eV off for Schottky and Frenkel pairs, nearly all in halides, and a like calculation of neutral oxygen vacancies was 0.8 eV off."}, "notes": ["Charges from +2 to −2 were calculated, in a supercell of 100 atoms whose images lie 10.5 Å apart. There, at one mean-value k-point, away from Γ, VASP relaxed 18 defect structures with PBEsol, and then, with r²SCAN, the best at each charge that the defect held. A relaxation stops, often at its first step in the second functional, once it is predicted to gain under 4 meV more in the first or 8 meV in the second, and that gain is counted. One that runs out of steps may have up to 50 meV left. The size correction (after Kumagai and Oba) uses a static permittivity of 29 to 35 by axis. Of three sites it is on the one that is lowest at a charge of 0, by 0.65 and 0.99 eV in PBEsol. Its other charges were started only there, and on another site its levels may differ. Of the 15 sites that O has, only three were calculated."], "caution": "Some of these results are doubtful; see the notes after them.", "structure": {"cell": {"a": 6.1, "b": 10.535, "c": 13.719, "alpha": 74.85, "beta": 76.59, "gamma": 73.22}, "sites": [["Ba", "2i", 0.0001, 0.25, 0.7437], ["Ba", "2i", 0.204, 0.1497, 0.4513], ["Ba", "2i", 0.2004, 0.6545, 0.945], ["Ba", "2i", 0.3946, 0.0508, 0.1533], ["Ba", "2i", 0.4054, 0.553, 0.6477], ["Bi", "1a", 0, 0, 0], ["Bi", "2i", 0.1951, 0.3995, 0.2023], ["Bi", "2i", 0.3973, 0.8006, 0.4022], ["Bi", "2i", 0.399, 0.3007, 0.8996], ["Sb", "1g", 0, 0.5, 0.5], ["Sb", "2i", 0.1989, 0.9017, 0.6993], ["O", "2i", -0.0101, 0.7774, 0.7216], ["O", "2i", 0.0548, 0.9415, 0.352], ["O", "2i", 0.0799, 0.9306, 0.8433], ["O", "2i", 0.118, 0.4745, 0.3561], ["O", "2i", 0.1486, 0.4739, 0.8412], ["O", "2i", 0.1622, 0.1796, 0.9225], ["O", "2i", 0.1994, 0.6306, 0.4775], ["O", "2i", 0.2741, 0.3312, 0.0514], ["O", "2i", 0.2601, 0.3455, 0.548], ["O", "2i", 0.3183, 0.8732, 0.5558], ["O", "2i", 0.3493, 0.8711, 0.043], ["O", "2i", 0.3711, 0.5729, 0.1238], ["O", "2i", 0.4032, 0.03, 0.6754], ["O", "2i", 0.4523, 0.7458, 0.7496], ["O", "2i", 0.4759, 0.7319, 0.2515]], "relaxed_in": "r²SCAN", "starting_structure": "a guess, made by putting other elements into another crystal's structure, and relaxing or resizing it with learned potentials"}, "values": {"host_band_gap_eV": 1.45, "stable_charges": [2, 0, -2], "further_charges_may_be_stable": true, "transition_levels": [{"charges": "+2/0", "above_valence_band_eV": 0.43, "below_conduction_band_eV": 1.02}, {"charges": "0/-2", "above_valence_band_eV": 1.12, "below_conduction_band_eV": 0.33}], "formation_energy_with_fermi_level_at_valence_band_top_eV": {"+2": -0.04, "0": 0.82, "-1": 2.06, "-2": 3.07}, "formation_energy_with_fermi_level_in_mid_gap_eV": 0.82, "growth_for_these_energies": {"favours_the_defect": "most", "chemical_potentials_from_elements_at_0_K_eV": {"O": -1.13}, "in_equilibrium_with": ["solid BaBiO₃ from the Materials Project", "solid Ba₂Bi₂O₅ from the Materials Project"]}, "opposite_growth": {"chemical_potentials_from_elements_at_0_K_eV": {"O": -1.1}, "in_equilibrium_with": ["O₂ gas at 1000 K and 1 bar"], "adds_to_formation_energy_eV": 0.03}}, "ground_state": {"method": "r²SCAN", "program": "our DFT code", "energy_above_hull_meV_per_atom": 2, "magnetic_order": "none"}, "notes_on_the_results": {"notes": ["Aligned by the mean electrostatic potential, HSE06's valence-band top lies 0.37 eV below r²SCAN's, and its conduction-band bottom 0.11 eV above r²SCAN's, whose gap is 0.97 eV with the supercell's settings. These values leave out spin–orbit coupling, which narrows the ground state's gap by 0.10 eV. Unless it is said below, a deep level stays put while those edges move, so its depth changes by that edge's shift.", "The level (+2/0) is where those two charges cross, but the charge +1 may be stable between them, since its electron might trap itself in so polar a crystal, and no distortion that would trap it was calculated. The charge of 0 may not be stable at all, since the state at a charge of +1 may lie lower. The level (0/−2) takes more than one electron at once (negative U), and there the charge −1 lies 0.12 eV higher.", "At a charge of 0, its 2 nearest Bi (at first 2.12 to 2.28 Å away) move about 0.05 Å inwards. At a charge of +2, its 2 nearest Bi (at first 2.12 to 2.28 Å away) move about 0.05 Å outwards. At a charge of −2, its 2 nearest Bi (at first 2.12 to 2.28 Å away) move about 0.05 Å inwards.", "These energies put the crystal 2 meV per atom above its competing phases of other formulas, which is within the functional's error, so it is taken as level with them, which narrows the chemical potentials' range or fixes them.", "At a charge of −2 the defect can capture a hole from the valence-band top, which frees 1.00 eV. Its luminescence isn't settled, since with the atoms held the charge of −1 didn't stay on the defect, so these numbers are only for information. The atoms then move, by 2.4 amu^½ Å in mass-weighted distance, and give 0.47 eV to phonons, so the emission peaks at 0.53 eV. Of that relaxation, 0.14 eV is the correction for the cell's size, mostly for the ions' polarisation beyond it. The motion and its forces are only those within the cell. By the forces that set off that motion, the phonons' mean energy is 54 meV, and so the Huang–Rhys factor is 8.7. That makes the band 0.38 eV wide at half its height in the cold, and 0.43 eV at 300 K. The two states' parabolas cross 0.15 eV up, which is the classical barrier to capture without light. Any error in HSE06's gap passes into these energies. This capture is at the level (−1/−2), 1.00 eV above the valence-band top and 0.45 eV below the conduction-band bottom. That isn't among the levels above, since the state at a charge of −1 misses being stable by 0.12 eV where it comes nearest. In that state, with one unpaired electron and 66% of the atoms' spin on one Bi and six O, its 2 nearest Bi (at first 2.12 to 2.28 Å away) move about 0.05 Å inwards.", "These further numbers aren't settled. A state at a charge of +1 isn't counted, since a carrier might trap itself more deeply. If it is counted, then by r²SCAN's own states, at +2, +1, 0, −1 and −2, the metastable (+2/+1) lies 0.64 eV below the conduction-band bottom. A carrier in a wide orbital is counted from its band edge there, and moves with it from r²SCAN to HSE06. The energy of so spread a hole depends on the cell. At its one k-point, the perfect crystal's highest filled level lies 0.01 eV below the valence-band top.", "A separate search, for the crystal's doping limits, found this defect lower, with a formation energy at the valence-band top of 5.81 eV at a charge of −4, though perhaps on another site. So a stable charge or a level may be missing or wrong here.", "O₂ is taken as no richer than at 1000 K and 1 bar, and all else is at 0 K. With the Fermi level less than 0.02 eV above the valence-band top its energy is below zero, so it would form until it had pushed the Fermi level back.", "The remaining notes are on the crystal's structure and ground state.", "At its size, the gap in r²SCAN is typically 20 to 40% too narrow, by our tests, and can be under half the real one."]}, "run_times": {"this_property": ["Our DFT code, r²SCAN single point (50 atoms, 16 k-points): 26 s on 16 vCPUs (Intel Xeon).", "Our DFT code, HSE06 single point with band energies (50 atoms, 8 k-points, bands at 6 k-points): 12 min on 32 vCPUs (Intel Xeon).", "Our DFT code, r²SCAN single point with band energies (50 atoms, 30 k-points, bands at 4 k-points): 21 s on 16 vCPUs (AMD EPYC).", "Our DFT code, r²SCAN DFPT Γ-point phonons, permittivity and Born charges with their ground state (50 atoms, 30 k-points, further k-points of its own for the field's response): 12 min on 16 vCPUs (AMD EPYC).", "pydefect, finite-size charge corrections, 19 runs: 2 to 4 s each on 4 vCPUs, summing to 45 s.", "Its runs, timed or not, include those on the perfect crystal, and any on an element, but not those behind its hull of competing phases."]}}